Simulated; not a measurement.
{"material": "ZrO2 with Y on 6.25% of the cation sites, compensating vacancies on 1.56% of the O sites and uncompensated vacancies on 3.12% of the O sites, stress-free", "series": ["ZrO2 with 2 Y on cation sites, 1 anion vacancy and n uncompensated anion vacancies, in a cell of 32 formula units, stress-free: the number n changes", "Fluorite oxides with 2 Y on cation sites, 1 anion vacancy and 2 uncompensated anion vacancies, in a cell of 32 formula units, stress-free: the host changes", "ZrO2 with 2 X on cation sites, 1 anion vacancy and 2 uncompensated anion vacancies, in a cell of 32 formula units, stress-free: the element X changes"], "method": "Plane-wave PAW DFT in our DFT code, with static nuclei, in a neutral periodic cell of 32 formula units, Zr30Y2O61. Structures were searched with the learned potential PET-MAD, which also proposed the steps, and relaxed on r²SCAN+rVV10's forces at the k-point (¼, ¼, ¼). Values in r²SCAN, PBEsol and LDA are each relaxed again in that functional, on its own lattice, and HSE06's are single points on the r²SCAN+rVV10 structures. Energies, gaps and charges are taken on four k-points that include Γ, after a search for lower electronic states, which also tries spin in the main method, and in the others if the gap is narrow. A gap is between the last filled and the first empty level there, a defect's included. The smooth cutoff is centred at 570 eV, or 510 eV in HSE06. The cell's edges are free and its angles held. The polar phase's long axis is a, its polar and spacer layers alternate along b, and its polar axis is c. Space groups are those of the pure oxides. The starting state was tested for a plateau by relaxing its atoms further, towards 0.001 eV/Å, and then its cell if they moved, and any fall of over 0.5 meV per formula unit was kept. The reversed states and any minimum on a route weren't tested so. The cations are in one fixed quasi-random arrangement. VASP 6.6.1 repeated the r²SCAN+rVV10 points at (¼, ¼, ¼) and 600 eV. Coordinations are Hoppe's effective ones, with their weighted bond lengths. The dopants' and vacancies' sites aren't searched again in the reversed state, so it can differ in energy. Uniform reversal is a climbing elastic band on which the rows of anions along c are held in step, as is the ions' net shift along a and b. The atoms are otherwise free. A barrier is its top over the starting state. That top wasn't tested for a second unstable direction, so a lower way may lie beside it. The polarisation is half the charge that a reversal moves along c, by Berry phases. Those phases, and the images' and the reversed state's energies, are at (¼, ¼, ¼). The steepest slope is the field along c at which the band's own path would run downhill throughout. Nothing is relaxed in a field, so it only estimates the intrinsic coercive field. Real films switch by nuclei and moving walls, at lower fields.", "known_errors": ["The checks against measurements give mean differences, for r²SCAN+rVV10 unless another method is named. Our marks were set beforehand. A value's is in brackets, and changes between compositions or stresses have to be within 50% of their size, with 80% going the right way.", "The polarisation by the tetragonal route, against spontaneous ones inferred from Y-doped HfO2 films: 12% off on 3 values (mark 20%). This met our marks.", "That polarisation, against √3 times the remanent one of (111) HfO2 films with Ce, Y or Zr: 2.1 times as large on 5 values (mark 20%); the changes are 46% off; 2 of 2 go the right way. This missed our marks. A remanent value counts only the part of a film that is polar and switches.", "The steepest slope of a uniform reversal's energy against its polarisation, on the route where it's least, against the coercive fields along c of (111) HfO2 films with Ce, Y or Zr: 7.7 times as large on 5 values (mark 50%). This missed our marks. Films switch by nuclei and moving walls.", "Barriers have no measured values. Other dopants weren't checked, nor the effects of vacancies or strain.", "VASP's r²SCAN+rVV10 differs by 4% on 22 barriers (of 74 meV per formula unit on average).", "In undoped crystals, on 24 barriers (of 106 meV per formula unit on average), the differences from the RPA are 5% for r²SCAN+rVV10, 7% for r²SCAN, 5% for PBEsol, 9% for LDA and 12% for HSE06.", "The free path is searched twice, the second time harder, and the lower sound one is kept. ", "Our DFT code warns that the Berry phases' mesh is coarse, but 2×2×4 k-points changed 15 polarisations by 0.3% at most.", "Another quasi-random arrangement of the dopants changed 48 uniform barriers by 11% on average, and 37 meV per formula unit at most."], "doubts": ["Some of these results are doubtful; see the notes after them."], "starting_state": {"r²SCAN+rVV10": {"a_b_c_A": [5.268, 5.071, 5.1], "volume_per_cation_site_A3": 34.06, "by_element": {"Y": {"coordination": 6.2, "bond_A": 2.278, "bader_charge_e": 2.18}, "Zr": {"coordination": 6.4, "bond_A": 2.142, "bader_charge_e": 2.61}, "O": {"coordination": 3.4, "bond_A": 2.147, "bader_charge_e": -1.35}}, "mean_anion_shifts_from_fluorite_A": {"tetragonal_along_a": 0.346, "polar_along_c": 0.266, "antipolar_along_c": 0.265}}, "gap_eV": {"r²SCAN+rVV10": 1.17, "HSE06": 1.79}}, "uniform_reversal": {"by the tetragonal structure": {"motion": "The threefold oxygens go back through their fluorite sites, and the same layers end polar.", "barrier_meV_per_formula_unit": {"r²SCAN+rVV10": 48.8, "r²SCAN": 46.9, "PBEsol": 47.0, "HSE06": 46.1, "r²SCAN+rVV10 in VASP": 48.5}, "polarisation_uC_per_cm2": {"r²SCAN+rVV10": 48.2, "r²SCAN": 46.3, "PBEsol": 49.3, "LDA": 51.1}, "steepest_slope_as_a_field_there_and_back_MV_per_cm": {"r²SCAN+rVV10": [9.6, 5.3], "r²SCAN": [8.5, 5.6], "PBEsol": [9.5, 5.8], "LDA": [12.7, 8.2]}, "reversed_state's_energy_meV_per_formula_unit": {"r²SCAN+rVV10": 34.7, "r²SCAN": 33.4, "PBEsol": 31.1, "LDA": 32.9}, "r²SCAN+rVV10": {"tetragonal_minimum": "yes", "anions'_mean_travel_against_the_cations_A": 0.544, "effective_charge_of_an_anion_over_that_travel_e": -1.98, "images": {"charge_switched_uC_per_cm2": [0.0, 7.1, 14.7, 22.4, 30.8, 38.8, 45.2, 54.5, 65.5, 76.6, 82.6, 89.6, 96.4], "energy_meV_per_formula_unit": [0.0, 6.4, 18.2, 23.3, 18.2, 9.5, 6.5, 16.1, 38.0, 48.7, 46.2, 38.8, 34.7], "largest_force_left_eV_per_A": 0.08}}, "top": {"r²SCAN+rVV10": {"a_b_c_A": [5.249, 5.104, 5.108], "volume_per_cation_site_A3": 34.22, "by_element": {"Y": {"coordination": 6.1, "bond_A": 2.255, "bader_charge_e": 2.15}, "Zr": {"coordination": 6.2, "bond_A": 2.135, "bader_charge_e": 2.61}, "O": {"coordination": 3.2, "bond_A": 2.141, "bader_charge_e": -1.35}}, "mean_anion_shifts_from_fluorite_A": {"tetragonal_along_a": 0.308, "polar_along_c": -0.16, "antipolar_along_c": -0.125}}, "gap_eV": {"r²SCAN+rVV10": 1.04, "HSE06": 1.64}}}, "with the layers changing roles": {"motion": "The spacer layers turn polar as the polar ones turn into spacers. Halfway is the Pbcn structure, or the tetragonal one where the antipolar shift vanishes.", "barrier_meV_per_formula_unit": null, "polarisation_uC_per_cm2": {"r²SCAN+rVV10": 51.0, "r²SCAN": 49.3, "LDA": 53.6}, "no_polarisation": {"PBEsol": "The gap falls under 0.15 eV on this route."}, "reversed_state's_energy_meV_per_formula_unit": {"r²SCAN+rVV10": 13.7, "r²SCAN": 13.4, "PBEsol": 11.1, "LDA": 10.2}, "no_field": "In r²SCAN+rVV10, r²SCAN and LDA the band takes another way, or is too irregular for one.", "antipolar_shift_near_halfway_A": {"r²SCAN+rVV10": 0.03, "r²SCAN": 0.03, "PBEsol": 0.02, "LDA": 0.02}, "r²SCAN+rVV10": {"anions'_mean_travel_against_the_cations_A": 0.528, "effective_charge_of_an_anion_over_that_travel_e": -2.16, "images": {"charge_switched_uC_per_cm2": [0.0, 33.5, 36.2, 41.2, 49.2, 61.7, 71.1, 79.8, 87.3, 94.0, 100.3, 104.9, 102.1], "energy_meV_per_formula_unit": [0.0, 39.2, 36.9, 31.0, 20.9, 15.3, 23.0, 20.8, 16.1, 13.2, 13.6, 13.7], "largest_force_left_eV_per_A": 0.54}}, "top": {"r²SCAN+rVV10": {"a_b_c_A": [5.235, 5.103, 5.112], "volume_per_cation_site_A3": 34.14, "by_element": {"Y": {"coordination": 6.3, "bond_A": 2.287, "bader_charge_e": 2.15}, "Zr": {"coordination": 6.2, "bond_A": 2.138, "bader_charge_e": 2.62}, "O": {"coordination": 3.3, "bond_A": 2.145, "bader_charge_e": -1.36}}, "mean_anion_shifts_from_fluorite_A": {"tetragonal_along_a": 0.29, "polar_along_c": 0.12, "antipolar_along_c": 0.116}}, "gap_eV": {"r²SCAN+rVV10": 0.67, "HSE06": 1.21}}}, "across the cation planes": {"motion": "The threefold oxygens go on through a plane of cations, by the Pbcm structure. That moves charge the opposite way to the other two routes.", "barrier_meV_per_formula_unit": {"r²SCAN+rVV10": 123.6, "r²SCAN": 138.2, "PBEsol": 124.5, "LDA": 116.1, "HSE06": 160.7, "r²SCAN+rVV10 in VASP": 124.0}, "polarisation_uC_per_cm2": {"r²SCAN+rVV10": 66.9, "r²SCAN": 68.2, "PBEsol": 66.7, "LDA": 66.9}, "steepest_slope_as_a_field_there_and_back_MV_per_cm": {"r²SCAN+rVV10": [13.0, 11.7], "r²SCAN": [14.9, 13.0], "PBEsol": [13.5, 12.2], "LDA": [13.0, 11.6]}, "reversed_state's_energy_meV_per_formula_unit": {"r²SCAN+rVV10": 20.4, "r²SCAN": 20.4, "PBEsol": 18.5, "LDA": 19.0}, "r²SCAN+rVV10": {"anions'_mean_travel_against_the_cations_A": 0.745, "effective_charge_of_an_anion_over_that_travel_e": -2.0, "images": {"charge_switched_uC_per_cm2": [0.0, 6.9, 16.3, 29.7, 47.3, 68.4, 84.5, 100.4, 114.6, 125.5, 133.8], "energy_meV_per_formula_unit": [0.0, 5.4, 24.4, 60.1, 102.6, 123.2, 112.4, 83.0, 48.2, 26.6, 20.4], "largest_force_left_eV_per_A": 0.08}}, "top": {"r²SCAN+rVV10": {"a_b_c_A": [5.311, 5.039, 4.934], "volume_per_cation_site_A3": 33.01, "by_element": {"Y": {"coordination": 5.9, "bond_A": 2.267, "bader_charge_e": 2.17}, "Zr": {"coordination": 6.0, "bond_A": 2.13, "bader_charge_e": 2.59}, "O": {"coordination": 3.1, "bond_A": 2.124, "bader_charge_e": -1.35}}, "mean_anion_shifts_from_fluorite_A": {"tetragonal_along_a": 0.385, "polar_along_c": 0.629, "antipolar_along_c": 0.633}}, "gap_eV": {"r²SCAN+rVV10": 0.68, "HSE06": 1.16}}}}, "lowest_free_path_found": {"no_result": "PET-MAD would relax an uncompensated vacancy as a charged one, so it searched for a free path with those filled. "}, "changes": {"from": "ZrO2 with Y on 6.25% of the cation sites and compensating vacancies on 1.56% of the O sites, stress-free", "the barrier to uniform reversal by the tetragonal structure, in meV per formula unit": {"r²SCAN+rVV10": 18.0, "r²SCAN": 16.1, "PBEsol": 16.8, "HSE06": 15.6, "methods_agree_on_the_sign": "yes"}, "the barrier to uniform reversal across the cation planes, in meV per formula unit": {"r²SCAN+rVV10": -9.3, "r²SCAN": -6.2, "PBEsol": -11.8, "LDA": -18.0, "HSE06": -3.8, "methods_agree_on_the_sign": "yes"}, "the polarisation that reverses by the tetragonal structure, in μC/cm²": {"r²SCAN+rVV10": 0.2, "r²SCAN": 0.1, "PBEsol": 0.5, "LDA": 0.9, "methods_agree_on_the_sign": "too close to tell"}, "the polarisation that reverses across the cation planes, in μC/cm²": {"r²SCAN+rVV10": 0.3, "r²SCAN": 0.3, "PBEsol": 0.2, "LDA": 0.1, "methods_agree_on_the_sign": "too close to tell"}}, "r²SCAN+rVV10_structure_at_the_top_by_the_tetragonal_structure": {"cell_A": [[10.498, 0.0, 0.0], [0.0, 10.209, 0.0], [0.0, 0.0, 10.216]], "fractional_positions": {"Y": "0.9913 0.0066 0.0261; 0.2539 0.5095 0.2868", "Zr": "0.9871 0.0044 0.5305; 0.0154 0.2450 0.2791; 0.0038 0.2530 0.7764; 0.9940 0.5092 0.0304; 0.9872 0.5053 0.5275; 0.0126 0.7486 0.2763; 0.0088 0.7471 0.7773; 0.2552 0.0002 0.2775; 0.2578 0.0018 0.7724; 0.2330 0.2372 0.0135; 0.2394 0.2433 0.5313; 0.2570 0.5082 0.7796; 0.2397 0.7476 0.0278; 0.2440 0.7399 0.5282; 0.4878 0.0104 0.0278; 0.4917 0.0060 0.5254; 0.5103 0.2401 0.2878; 0.5006 0.2509 0.7805; 0.5110 0.5104 0.0172; 0.4916 0.5042 0.5263; 0.5093 0.7480 0.2701; 0.5068 0.7518 0.7744; 0.7639 0.0063 0.2783; 0.7594 0.0089 0.7770; 0.7364 0.2472 0.0337; 0.7382 0.2443 0.5310; 0.7592 0.5043 0.2763; 0.7620 0.5095 0.7786; 0.7433 0.7532 0.0242; 0.7367 0.7470 0.5263", "O": "0.1445 0.1206 0.1521; 0.1051 0.1066 0.3988; 0.1401 0.1131 0.6487; 0.1120 0.1281 0.8959; 0.1036 0.3652 0.1288; 0.1636 0.3459 0.3834; 0.0814 0.3573 0.6241; 0.1597 0.3658 0.8753; 0.1407 0.6202 0.1429; 0.1035 0.6176 0.4036; 0.1431 0.6121 0.6508; 0.1096 0.6190 0.8989; 0.0971 0.8599 0.1361; 0.1737 0.8527 0.3763; 0.0799 0.8557 0.6236; 0.1632 0.8621 0.8787; 0.3886 0.1539 0.1438; 0.3601 0.1323 0.4008; 0.3929 0.1334 0.6527; 0.3549 0.1288 0.8974; 0.4179 0.3942 0.3691; 0.3366 0.3875 0.6354; 0.4009 0.3807 0.9050; 0.3973 0.6148 0.1502; 0.3925 0.6363 0.6445; 0.3621 0.6351 0.8978; 0.3393 0.8945 0.1234; 0.4187 0.8922 0.3703; 0.3320 0.8932 0.6219; 0.4157 0.8949 0.8724; 0.6371 0.1142 0.1573; 0.6398 0.1065 0.6408; 0.6034 0.1234 0.9002; 0.5759 0.3608 0.1290; 0.6692 0.3512 0.3730; 0.5810 0.3522 0.6284; 0.6563 0.3723 0.8833; 0.6501 0.6182 0.1438; 0.5975 0.6149 0.3935; 0.6430 0.6099 0.6444; 0.6124 0.6236 0.8926; 0.5815 0.8572 0.1165; 0.6643 0.8628 0.3742; 0.5779 0.8508 0.6191; 0.6638 0.8634 0.8717; 0.8846 0.1485 0.1558; 0.8519 0.1342 0.4055; 0.8911 0.1380 0.6518; 0.8501 0.1463 0.8977; 0.8336 0.4003 0.1178; 0.9187 0.3963 0.3689; 0.8320 0.3956 0.6253; 0.9161 0.4011 0.8723; 0.8964 0.6373 0.1523; 0.8503 0.6337 0.4016; 0.8919 0.6389 0.6505; 0.8602 0.6393 0.9019; 0.8324 0.8929 0.1254; 0.9204 0.8955 0.3706; 0.8251 0.8998 0.6141; 0.9103 0.8950 0.8592"}}, "notes_on_the_results": {"doubts": ["A force of 0.54 eV/Å is left in the top of the route with the layers changing roles, so its energy isn't given.", "In r²SCAN, PBEsol and LDA, the top of the route with the layers changing roles didn't settle, so it has no value there.", "In PBEsol the band with the layers changing roles doubles back, so its top isn't counted as this route's barrier.", "In images of the route with the layers changing roles, our DFT code warned of changed_order and no_initial_moments."]}, "run_times": ["tighter r²SCAN+rVV10 relaxations of the phases in our DFT code, 4 runs (93 atoms): 66 to 109 s each on 8 vCPUs (AMD EPYC, Intel Xeon).", "one route's r²SCAN+rVV10 relaxations and elastic bands in our DFT code, with starts and steps from PET-MAD, 3 runs (93 atoms): 1,459 to 6,129 s each on 8 vCPUs (AMD EPYC).", "a search for paths with PET-MAD, and its r²SCAN+rVV10 saddles in our DFT code, 2 runs (93 atoms): 1,738 to 2,229 s each on 16 vCPUs (AMD EPYC).", "r²SCAN+rVV10 single points in our DFT code, with a search for lower electronic states and Bader charges (93 atoms): 1,667 s on 16 vCPUs (AMD EPYC).", "the phases, bands and saddle relaxed again in r²SCAN, in our DFT code, with steps from PET-MAD (93 atoms): 8,147 s on 8 vCPUs (AMD EPYC).", "tighter r²SCAN relaxations of the phases in our DFT code (93 atoms): 345 s on 8 vCPUs (Intel Xeon).", "r²SCAN single points in our DFT code, with a search for lower electronic states (93 atoms): 649 s on 16 vCPUs (AMD EPYC).", "the phases, bands and saddle relaxed again in PBEsol, in our DFT code, with steps from PET-MAD (93 atoms): 10,817 s on 8 vCPUs (AMD EPYC).", "tighter PBEsol relaxations of the phases in our DFT code (93 atoms): 238 s on 8 vCPUs (AMD EPYC).", "PBEsol single points in our DFT code, with a search for lower electronic states (93 atoms): 394 s on 16 vCPUs (AMD EPYC).", "the phases, bands and saddle relaxed again in LDA, in our DFT code, with steps from PET-MAD (93 atoms): 6,667 s on 8 vCPUs (AMD EPYC).", "tighter LDA relaxations of the phases in our DFT code (93 atoms): 456 s on 8 vCPUs (Intel Xeon).", "LDA single points in our DFT code, with a search for lower electronic states (93 atoms): 280 s on 16 vCPUs (AMD EPYC).", "HSE06 single points in our DFT code, with a search for lower electronic states (93 atoms): 245 s on one H200.", "r²SCAN+rVV10 single points in our DFT code, with a search for lower electronic states and Berry phases (93 atoms): 1,375 s on 16 vCPUs (AMD EPYC).", "r²SCAN single points in our DFT code, with a search for lower electronic states and Berry phases (93 atoms): 1,454 s on 16 vCPUs (AMD EPYC).", "PBEsol single points in our DFT code, with a search for lower electronic states and Berry phases (93 atoms): 2,219 s on 16 vCPUs (AMD EPYC).", "LDA single points in our DFT code, with a search for lower electronic states and Berry phases (93 atoms): 1,064 s on 16 vCPUs (AMD EPYC)."]}